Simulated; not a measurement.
{"formula": "Zr4MnIr3", "space_group": "I4/mmm", "property": "plasma frequency and Fermi velocity", "method": {"name": "r²SCAN", "program": "The DFT code and BoltzTraP2 26.3.1", "known_error": "In our tests on 28 metals, its plasma frequencies missed the measured ones by 13% in the median and were mostly too high, most of all in the magnets Fe and FeSn, at 1.7 and 2.6 times the measured."}, "notes": ["BoltzTraP2 interpolated the bands from 338 irreducible k-points. The sums over the Fermi surface are at 300 K, without spin–orbit coupling. The plasma frequency is Drude's, unscreened. All electrons are taken to have one mean free path λ, which isn't calculated. Correlations that make electrons heavier are left out.", "These are the figures of the magnetic order that is given, and can change much with that order.", "The remaining notes are on the crystal's structure and ground state.", "r²SCAN can give a metal moments that are too large, or that the real one lacks, and can choose the wrong order."], "values": {"plasma_frequency_eV": 3.82, "rms_fermi_velocity_1e5_m_per_s": 3.46, "resistivity_times_mean_free_path_1e-16_ohm_m2": 12.9, "lowest_plasma_frequency_eV": 3.38, "highest_plasma_frequency_eV": 4.02, "resistivity_times_mean_free_path_along_best_axis_1e-16_ohm_m2": 11.5, "resistivity_times_mean_free_path_along_worst_axis_1e-16_ohm_m2": 16.9, "spin_polarisation_of_current_percent": 28}, "structure": {"cell": {"a": 4.694, "c": 13.118}, "sites": [["Zr", "8g", 0, 0.5, 0.1256], ["Mn", "2a", 0, 0, 0], ["Ir", "2b", 0, 0, 0.5], ["Ir", "4e", 0, 0, 0.2339]], "relaxed_in": "r²SCAN", "starting_structure": "a calculated one from the Alexandria database"}, "ground_state": {"method": "r²SCAN", "program": "dft", "energy_above_hull_meV_per_atom": 114, "magnetic_order": "ferromagnetic"}, "notes_on_the_results": {"notes": ["The plasma frequency is 4.02 eV in the ab plane and 3.38 along c, with a root mean square of 3.82.", "The resistivity times λ is 11.5 × 10⁻¹⁶ Ω m² in the ab plane and 16.9 along c, with a harmonic mean of 12.9.", "The mean plasma frequency is 3.06 eV for the majority spin and 2.29 eV for the minority spin, which add in squares. In these sums the two spins have 0.38 and 0.46 states per eV and atom, with root-mean-square velocities of 4.12 and 2.80 × 10⁵ m/s. With one relaxation time, the current's spin polarisation is 28%, in favour of the majority spin."]}, "run_times": {"this_property": ["r²SCAN single point with band energies, 5 runs (8 atoms, 784 k-points, spin-polarised): from 11 s (bands at 60 k-points) to 56 s (bands at 320 k-points) on 16 vCPUs, summing to 2.4 min.", "BoltzTraP2, band interpolation and Boltzmann transport, 3 runs (8 atoms, 12 bands): from 9 s (60 irreducible k-points) to 11 s (153 irreducible k-points) on 4 vCPUs (AMD EPYC), summing to 30 s.", "Together these used 40 vCPU-minutes."]}}